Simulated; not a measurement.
{"formula": "LiAsF6", "space_group": "R-3", "property": "point defect", "of": {"defect": "O on F's site"}, "method": {"name": "HSE06 supercell at one k-point, with the atoms held where r²SCAN left them after a search in PBEsol, and corrected for its size", "program": "VASP 6.6.1, with our DFT code for the band gap and the permittivities, and pydefect 0.10.1 for the correction"}, "notes": ["Charges from +1 to −1 were calculated, in a supercell of 64 atoms whose images lie 9.9 Å apart. There, at one mean-value k-point, away from Γ, VASP relaxed eleven defect structures with PBEsol, and then, with r²SCAN, the best at each charge that the defect held. A relaxation stops, often at its first step in the second functional, once it is predicted to gain under 4 meV more in the first or 8 meV in the second, and that gain is counted. One that runs out of steps may have up to 50 meV left. The size correction (after Kumagai and Oba) uses a static permittivity of 4.9 to 5.4 by axis.", "Each charge's spin was chosen at a k-point that splits degenerate levels, and in PBEsol unless another came close there, so a higher one may be the true one. Only the nearest neighbours are listed, so longer bonds may be left out.", "The remaining notes are on the crystal's structure and ground state.", "The gap of a halide in r²SCAN is typically 25 to 35% too narrow, by our tests."], "caution": "Some of these results are doubtful; see the notes after them.", "structure": {"cell": {"a": 4.943, "c": 13.069}, "sites": [["Li", "3a", 0, 0, 0], ["As", "3b", 0, 0, 0.5], ["F", "18f", 0.0289, 0.4009, 0.2435]], "relaxed_in": "r²SCAN", "starting_structure": "a calculated one from the Materials Project"}, "values": {"host_band_gap_eV": 8.38, "stable_charges": [1, 0, -1], "transition_levels": [{"charges": "+1/0", "above_valence_band_eV": 1.95, "below_conduction_band_eV": 6.43}, {"charges": "0/-1", "above_valence_band_eV": 4.95, "below_conduction_band_eV": 3.42}]}, "ground_state": {"method": "r²SCAN", "program": "our DFT code", "energy_above_hull_meV_per_atom": 0, "magnetic_order": "none"}, "repeats": [{"of": "the study of a defect in HSE06", "report": ["Our DFT code repeated one HSE06 run for each charge that counts, on the structure that was picked from VASP's runs, with its own PAW files. Counting from the valence-band top, it has (+1/0) at 1.98 eV (1.95 eV); (0/−1) at 4.96 eV (4.95 eV). VASP's values are in brackets. The gap, the step from the supercell's k-point to the true valence-band top and the permittivity weren't repeated. Our DFT code's orbitals weren't examined, so VASP's runs decide which states count."], "run_times": {"this_calculation": ["Our DFT code, HSE06 single point, 4 runs (64 atoms, 1 k-point): from 37 s (charged cell) to 96 s (spin-polarised, charged cell) on 16 vCPUs (Intel Xeon), summing to 4.3 min.", "pydefect, finite-size charge corrections, 2 runs: 2 s each on 4 vCPUs (AMD EPYC).", "Our DFT code, r²SCAN single point with band energies (8 atoms, 6×6×6 k-mesh, bands at 26 k-points): 11 s on 4 vCPUs (Intel Xeon).", "Together these used 70 vCPU-minutes."]}}], "notes_on_the_results": {"notes": ["VASP then ran HSE06 on three of the defect's structures and on the perfect cell, with the atoms held. Those are the states that were stable in r²SCAN or might become so, and the hybrid hasn't tested any other charge. The valence-band top is the perfect cell's highest level, moved by r²SCAN's step from its k-point to the true top, and the gap of 8.4 eV is HSE06's by our DFT code.", "As the Fermi level rises through the gap, the defect's charge goes from +1 to 0, then −1. (+1/0) lies 1.95 eV above the valence-band top and 6.43 eV below the conduction-band bottom. (0/−1) lies 4.95 eV above the valence-band top and 3.42 eV below the conduction-band bottom.", "Counting from the valence-band top, the study from r²SCAN's energies, in the same gap, has (+1/0) at 1.93 eV; (0/−1) at 4.96 eV.", "At a charge of −1, it has 1 As at 1.64 Å and 1 Li at 1.82 Å, where F had 1 As at 1.74 Å and 1 Li at 2.02 Å. At a charge of 0, with one unpaired electron and 91% of the atoms' spin on one O, it has 1 As at 1.78 Å and 1 Li at 2.06 Å, where F had 1 As at 1.74 Å and 1 Li at 2.02 Å. At a charge of +1, with two unpaired electrons and 90% of the atoms' spin on one O, it has 1 As at 2.00 Å, 1 Li at 2.28 Å and 2 F at 2.34 to 2.43 Å, where F had 1 As at 1.74 Å, 1 Li at 2.02 Å and 2 F at 2.46 Å.", "In the study in r²SCAN, the last hole at a charge of +1 is bound hardly more deeply, if at all, than one that traps itself in the perfect crystal, which gains 1.85 eV with its self-interaction avoided. So it may belong or pass to the host, and that charge may not be stable. HSE06 often makes so wide a gap too narrow, by a few tenths of an eV or, in the widest, by over 2 eV, so levels may lie further from one edge or both than is given, and one just inside the true gap may be missed."], "on_the_method": {"known_error": "Only two deep acceptors' levels were checked, which were 0.06 and 0.13 eV deeper than measured."}}, "run_times": {"this_property": ["Our DFT code, r²SCAN single point (8 atoms, 100 k-points): 5 s on 4 vCPUs (Intel Xeon).", "Our DFT code, HSE06 single point with band energies (8 atoms, 4×4×4 k-mesh, bands at 2 k-points): 12 s on 16 vCPUs (Intel Xeon).", "Our DFT code, r²SCAN single point with band energies (8 atoms, 6×6×6 k-mesh, bands at 4 k-points): 7 s on 4 vCPUs (Intel Xeon).", "Our DFT code, r²SCAN DFPT Γ-point phonons, permittivity and Born charges with their ground state (8 atoms, 100 k-points, further k-points of its own for the field's response): 9 s on 16 vCPUs (AMD EPYC).", "pydefect, finite-size charge corrections, 12 runs: 2 to 3 s each on 4 vCPUs (AMD EPYC), summing to 31 s.", "Its runs, timed or not, include those on the perfect crystal, and the semilocal search for the defect's structures."]}}